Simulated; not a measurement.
{"formula": "In3V2F9", "space_group": "R-3c", "property": "orbital make-up of the electronic states", "method": {"name": "r²SCAN+U (U = 1 eV on V), with Löwdin's projections of the states", "program": "our DFT code", "known_error": "In our tests on eleven compounds of Cr to Ni, VASP's U, which acts on other orbitals than our DFT code's, gave the d states 1 to 9 points more of the valence edge, in one made the lowest empty state another band's, and moved the d states' centre up by up to 0.4 eV and the anion's p down by up to 0.6 in the five where those were compared, while another choice of orbitals often changes a share by 10 to 60% of itself."}, "notes": ["Our DFT code projects the states on free atoms' orbitals, made orthogonal by Löwdin's method, and our own script averages over energy, so counts and shares are approximate.", "A shell's centre is the mean energy of the middle 80% of its filled states, over all its element's atoms, and its marks are the means around their 10% and 90% points. Its count includes its share of the bonds, so a formally empty shell has one too.", "What a shell has below the lowest energy that is counted, as in the 2s bands of N, O and F, is left out, so its count can be short.", "Energies are from the valence-band top, and states are counted down to −12 eV, or −17 for In 5s. A shell may have gaps between its marks, so its centre is a mean and needn't be a level. Weight in a distant band can pull a mark far out, and the centre too.", "The U lowers the filled states of the shell that it acts on and raises the empty ones, so these figures depend on its size.", "The shares of the highest filled and the lowest empty state are means over any states that are degenerate with them. Those within 0.3 eV can differ, since a flatter band nearby can outweigh that state.", "The rest of the states lies in shells that aren't named, such as most elements' outer s, or in no orbital, as between the atoms. Most metals' empty p shells aren't projected on, so their neighbours' counts and shares take in part of that weight.", "These states are calculated without spin–orbit coupling, which would split In 5p.", "The remaining notes are on the crystal's structure and ground state.", "In our tests on five chlorides and bromides, the gap in r²SCAN with a U was up to 1.5 eV too narrow. We have tested no fluoride, whose gap may be several eV too narrow.", "r²SCAN+U can choose the wrong magnetic order, or give one to a crystal that really has none."], "caution": "The crystal's structure or ground state is in some doubt; see the notes after the results.", "structure": {"cell": {"a": 10.607, "c": 14.456}, "sites": [["In", "18e", 0.3792, 0, 0.25], ["V", "12c", 0, 0, 0.1514], ["F", "18e", 0.864, 0, 0.25], ["F", "36f", 0.0137, 0.1623, 0.0876]], "relaxed_in": "r²SCAN+U (U = 1 eV on V)", "starting_structure": "a calculated one from the Alexandria database"}, "values": {"filled_shells": {"In 5s": {"electrons_per_atom": 1.8, "centre_eV": -1.62, "lower_mark_eV": -5.6, "upper_mark_eV": -0.7}, "In 5p": {"electrons_per_atom": 0.4, "centre_eV": -4.13, "lower_mark_eV": -6.0, "upper_mark_eV": -0.8}, "V 3d": {"electrons_per_atom": 3.0, "centre_eV": -2.39, "lower_mark_eV": -6.1, "upper_mark_eV": 0.0}, "F 2p": {"electrons_per_atom": 5.6, "centre_eV": -4.72, "lower_mark_eV": -6.1, "upper_mark_eV": -3.5}}, "shares_within_0.3_eV_of_the_valence_band_top_percent": {"V 3d": 74, "F 2p": 20, "In 5s": 3, "In 5p": 1, "the rest": 1}, "shares_within_0.3_eV_of_the_conduction_band_bottom_percent": {"V 3d": 85, "F 2p": 12, "In 5p": 1, "the rest": 1}, "shares_of_the_highest_filled_state_percent": {"V 3d": 70, "F 2p": 23, "In 5s": 5, "In 5p": 1, "the rest": 1}, "shares_of_the_lowest_empty_state_percent": {"V 3d": 85, "F 2p": 11, "In 5p": 3, "the rest": 1}}, "ground_state": {"method": "r²SCAN+U", "program": "our DFT code", "energy_above_hull_meV_per_atom": 103, "magnetic_order": "antiferromagnetic"}, "notes_on_the_results": {"notes": ["The remaining notes are on the crystal's structure and ground state.", "The electrons with a U may settle in several states, and this is the lowest that a search found in this cell."]}, "run_times": {"this_property": ["Our DFT code, r²SCAN+U single point with density of states (28 atoms, 4×4×4 k-mesh, 7×7×7 k-mesh for the density of states, spin-polarised): 1.7 min on 16 vCPUs (AMD EPYC)."]}}